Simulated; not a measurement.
{"material": "amorphous Si₀.₈Ga₀.₂O₁.₉ on Ge", "family": "amorphous insulators on silicon, germanium and other cubic channels", "design": {"channel": "Ge", "host": "Si", "guest": "Ga", "share": 0.2, "nitrogen": 0}, "what": "one cell of amorphous Si₀.₈Ga₀.₂O₁.₉", "formula": "Ga8O76Si32", "method": "Quenched from the melt with the learned potential PET-MAD, which also gave the vibrations, and relaxed with its cell in r²SCAN (our DFT code). The gap with vibrations is from one snapshot, so its difference from the gap at rest is noisy. A gap is at Γ. It passes over one filled level for every 20 anions, and up to as many empty ones that are spread over fewer than ten atoms. The optical permittivity is from r²SCAN in VASP.", "check_against_measurements": {"summary": "This method failed its check, against internal photoemission from one group on 12 channels and photoemission from seven groups on silicon. Between channels, a change in the insulator's conduction edge over the channel's valence edge was 0.68 eV off (root mean square), where 0.5 was allowed and predicting no change gives 0.70. A change of insulator was 0.69 eV off for electrons, against 0.64, and 0.87 for holes, against 0.92. Without silica, both were about twice as far off as predicting no change. Against internal photoemission, the conduction edges of insulators other than silica lay 0.5 eV too low on silicon, on average, and 0.5 eV too high on germanium. Barriers for holes were 0.7 eV too high on average, and Al₂O₃'s and HfO₂'s on silicon 0.9 to 2.3 eV too high. Nine of the alloy channels weren't compared, SiGe among them. The channel's gap, which the barrier for electrons subtracts, is unchecked, as are the density, the permittivity and the bonds.", "properties": {}}, "caveats": ["By our own rule, a cell is partly crystallised if its cations' strongest Bragg peak is over half a perfect crystal's. Glassy ones have 0.15 to 0.4 of it, and some lie between.", "The hybrid's gaps of these glasses can miss those of real films by about 2 eV either way. Silica's is 9.9 eV against a measured 8.9 (Afanas'ev and Stesmans, 2000)."], "quench_ps": 13.8, "partly_crystallised": false, "density_g_cm3": 2.592, "optical_permittivity_zz": 2.27, "gap_ev": {"r2scan": 5.325, "hse06": 6.563, "dielectric_dependent_pbe0": 9.406, "dielectric_dependent_pbe0_with_vibrations": 8.035}, "cations": {"Ga": {"anions_around": 4.25, "median_bond_angstrom": 1.82}, "Si": {"anions_around": 4.0, "median_bond_angstrom": 1.623}}, "largest_force_left_ev_angstrom": 0.031, "structure_from_learned_potential": {"lattice_angstrom": [[12.035, 0.0, 0.0], [0.0, 12.035, 0.0], [0.0, 0.0, 12.035]], "sites_fractional": [["Ga", 0.506, 0.3366, 0.2344], ["O", 0.3752, 0.0552, 0.1735], ["O", 0.8613, 0.5855, 0.4707], ["O", 0.763, 0.4554, 0.679], ["O", 0.6914, 0.6468, 0.5864], ["O", 0.5333, 0.8805, 0.9032], ["Si", 0.7901, 0.6952, 0.5111], ["Ga", 0.2236, 0.5854, 0.928], ["O", 0.256, 0.6709, 0.4391], ["Si", 0.7455, 0.0944, 0.4947], ["O", 0.2019, 0.7928, 0.763], ["O", 0.4395, 0.2605, 0.543], ["Si", 0.2279, 0.4428, 0.7274], ["Si", 0.3184, 0.1785, 0.2072], ["O", 0.4269, 0.0704, 0.9333], ["O", 0.7139, 0.5313, 0.9408], ["O", 0.801, 0.37, 0.0554], ["Si", 0.0115, 0.9025, 0.0376], ["O", 0.8281, 0.0592, 0.5958], ["O", 0.5885, 0.6558, 0.2423], ["Si", 0.1238, 0.7702, 0.2114], ["Ga", 0.8915, 0.4711, 0.7491], ["O", 0.9914, 0.0654, 0.2671], ["O", 0.08, 0.7532, 0.3346], ["Ga", 0.3665, 0.9916, 0.0417], ["Si", 0.2792, 0.6887, 0.7163], ["O", 0.9411, 0.0131, 0.0515], ["O", 0.7356, 0.7686, 0.4125], ["O", 0.9785, 0.5519, 0.6587], ["O", 0.2171, 0.4512, 0.8607], ["O", 0.2229, 0.9817, 0.3651], ["O", 0.7485, 0.2267, 0.7629], ["O", 0.8763, 0.187, 0.9348], ["O", 0.3205, 0.2027, 0.3444], ["Si", 0.412, 0.2728, 0.6791], ["Si", 0.6577, 0.5296, 0.6466], ["O", 0.0871, 0.8912, 0.1555], ["O", 0.0731, 0.566, 0.4577], ["O", 0.9416, 0.3095, 0.7329], ["Si", 0.4256, 0.1865, 0.4255], ["Si", 0.997, 0.661, 0.0331], ["O", 0.9145, 0.4546, 0.8914], ["Si", 0.8979, 0.0123, 0.3421], ["O", 0.3324, 0.1677, 0.7024], ["O", 0.4707, 0.6492, 0.4324], ["O", 0.9704, 0.3845, 0.5248], ["Si", 0.3212, 0.9693, 0.4546], ["Ga", 0.1348, 0.0444, 0.2622], ["O", 0.0146, 0.9502, 0.635], ["O", 0.1899, 0.1553, 0.1772], ["Ga", 0.4259, 0.7489, 0.9347], ["Si", 0.7002, 0.8888, 0.3615], ["Si", 0.313, 0.0347, 0.6978], ["Si", 0.4993, 0.9996, 0.8442], ["O", 0.944, 0.1003, 0.7664], ["Si", 0.6411, 0.6246, 0.8762], ["O", 0.5923, 0.8689, 0.2833], ["O", 0.5322, 0.2461, 0.3657], ["Si", 0.2036, 0.8905, 0.8566], ["Si", 0.8288, 0.4828, 0.9893], ["Si", 0.9549, 0.0697, 0.6376], ["O", 0.0784, 0.6669, 0.1418], ["Si", 0.3711, 0.7224, 0.4843], ["O", 0.2216, 0.0065, 0.7926], ["O", 0.7586, 0.1507, 0.0966], ["O", 0.3133, 0.6519, 0.0358], ["O", 0.5208, 0.4583, 0.325], ["O", 0.5284, 0.2713, 0.7462], ["O", 0.4536, 0.7863, 0.1274], ["O", 0.9573, 0.9306, 0.4339], ["O", 0.5838, 0.4516, 0.5632], ["O", 0.8744, 0.7808, 0.575], ["O", 0.3857, 0.2826, 0.1592], ["O", 0.0821, 0.6363, 0.9326], ["O", 0.3803, 0.8496, 0.4444], ["O", 0.6007, 0.0783, 0.809], ["Si", 0.0246, 0.3054, 0.6204], ["O", 0.536, 0.6521, 0.9546], ["O", 0.6733, 0.8035, 0.0918], ["Si", 0.627, 0.2107, 0.8191], ["Si", 0.9671, 0.5223, 0.5283], ["O", 0.3483, 0.3882, 0.6964], ["O", 0.6752, 0.2008, 0.5307], ["O", 0.4266, 0.9704, 0.7334], ["O", 0.8318, 0.1182, 0.3942], ["O", 0.9438, 0.7874, 0.024], ["O", 0.3092, 0.8706, 0.951], ["O", 0.6367, 0.2571, 0.9444], ["O", 0.6756, 0.9827, 0.4572], ["O", 0.0254, 0.1752, 0.5829], ["O", 0.8033, 0.934, 0.2849], ["O", 0.8968, 0.5768, 0.0605], ["O", 0.3396, 0.6592, 0.8338], ["O", 0.097, 0.908, 0.9339], ["Si", 0.9811, 0.8568, 0.5441], ["Si", 0.7061, 0.2731, 0.0626], ["O", 0.257, 0.7778, 0.2096], ["O", 0.3825, 0.6004, 0.238], ["O", 0.4267, 0.0561, 0.4503], ["O", 0.6264, 0.3137, 0.1575], ["Si", 0.8747, 0.2082, 0.8037], ["O", 0.7157, 0.7358, 0.8571], ["Si", 0.5839, 0.7777, 0.1834], ["Si", 0.4954, 0.5877, 0.3135], ["Si", 0.1244, 0.6882, 0.4439], ["Ga", 0.5947, 0.321, 0.496], ["O", 0.3643, 0.7244, 0.6197], ["O", 0.1399, 0.3599, 0.6641], ["O", 0.7588, 0.9853, 0.9448], ["O", 0.5954, 0.5704, 0.7595], ["Ga", 0.6905, 0.8512, 0.95], ["O", 0.2201, 0.5722, 0.6803], ["O", 0.0879, 0.7741, 0.5406], ["Si", 0.3496, 0.6986, 0.1557], ["Si", 0.8306, 0.0788, 0.0074], ["O", 0.2708, 0.9906, 0.579]]}, "structure_after_r2scan": {"lattice_angstrom": [[12.28, -0.028, -0.453], [-0.028, 11.412, 0.024], [-0.453, 0.024, 12.235]], "sites_fractional": [["Ga", 0.5119, 0.3206, 0.2316], ["O", 0.3685, 0.0569, 0.171], ["O", 0.8359, 0.5756, 0.4719], ["O", 0.7562, 0.4662, 0.6882], ["O", 0.6905, 0.6658, 0.5925], ["O", 0.5314, 0.8805, 0.9199], ["Si", 0.7824, 0.6993, 0.5112], ["Ga", 0.2285, 0.5724, 0.9237], ["O", 0.2461, 0.6403, 0.4491], ["Si", 0.7555, 0.1208, 0.4855], ["O", 0.2015, 0.8003, 0.7612], ["O", 0.4464, 0.2706, 0.5323], ["Si", 0.2303, 0.4374, 0.7224], ["Si", 0.3117, 0.1838, 0.205], ["O", 0.4343, 0.0831, 0.9351], ["O", 0.7127, 0.5211, 0.9334], ["O", 0.8013, 0.3735, 0.0691], ["Si", 0.028, 0.9085, 0.029], ["O", 0.8248, 0.0658, 0.5925], ["O", 0.5875, 0.6563, 0.2665], ["Si", 0.1382, 0.7654, 0.2099], ["Ga", 0.89, 0.4749, 0.7503], ["O", 0.9886, 0.0689, 0.265], ["O", 0.0929, 0.7514, 0.3276], ["Ga", 0.3703, 0.0041, 0.037], ["Si", 0.2759, 0.6917, 0.7188], ["O", 0.9564, 0.0203, 0.0483], ["O", 0.7271, 0.7825, 0.4161], ["O", 0.9708, 0.5528, 0.6565], ["O", 0.2319, 0.4344, 0.8541], ["O", 0.2136, 0.9856, 0.3634], ["O", 0.7454, 0.2278, 0.7643], ["O", 0.8758, 0.1939, 0.9369], ["O", 0.3187, 0.2071, 0.3394], ["Si", 0.4204, 0.2824, 0.6648], ["Si", 0.6526, 0.5428, 0.6493], ["O", 0.1036, 0.8943, 0.151], ["O", 0.045, 0.5672, 0.4533], ["O", 0.9393, 0.3084, 0.7313], ["Si", 0.4239, 0.1838, 0.4229], ["Si", 0.0098, 0.6539, 0.0242], ["O", 0.9022, 0.4339, 0.8905], ["Si", 0.9029, 0.0234, 0.3454], ["O", 0.3449, 0.1698, 0.6854], ["O", 0.459, 0.6365, 0.4403], ["O", 0.9577, 0.3764, 0.5261], ["Si", 0.3076, 0.9645, 0.4582], ["Ga", 0.128, 0.0467, 0.252], ["O", 0.0098, 0.9398, 0.648], ["O", 0.1845, 0.161, 0.1699], ["Ga", 0.4292, 0.7434, 0.9432], ["Si", 0.6987, 0.9076, 0.3575], ["Si", 0.3116, 0.0342, 0.6954], ["Si", 0.4969, 0.0009, 0.8513], ["O", 0.9333, 0.0917, 0.775], ["Si", 0.6353, 0.6213, 0.8762], ["O", 0.5917, 0.885, 0.2741], ["O", 0.5293, 0.2255, 0.3598], ["Si", 0.2073, 0.9015, 0.8547], ["Si", 0.8288, 0.4768, 0.986], ["Si", 0.9476, 0.0629, 0.6488], ["O", 0.0906, 0.6595, 0.136], ["Si", 0.3591, 0.7055, 0.4912], ["O", 0.2243, 0.0227, 0.7891], ["O", 0.7707, 0.1484, 0.1002], ["O", 0.3167, 0.638, 0.0362], ["O", 0.5386, 0.4436, 0.3399], ["O", 0.5329, 0.2825, 0.742], ["O", 0.4567, 0.7738, 0.1271], ["O", 0.9639, 0.9384, 0.4388], ["O", 0.5768, 0.466, 0.5633], ["O", 0.8844, 0.7738, 0.567], ["O", 0.3803, 0.2918, 0.1593], ["O", 0.0878, 0.6184, 0.9296], ["O", 0.3593, 0.8367, 0.4443], ["O", 0.5963, 0.0765, 0.8105], ["Si", 0.0184, 0.3012, 0.625], ["O", 0.536, 0.6381, 0.9538], ["O", 0.6721, 0.7884, 0.1035], ["Si", 0.6292, 0.2151, 0.818], ["Si", 0.9497, 0.5202, 0.5277], ["O", 0.3472, 0.3966, 0.6798], ["O", 0.6975, 0.2409, 0.5122], ["O", 0.4177, 0.9606, 0.7451], ["O", 0.847, 0.137, 0.3974], ["O", 0.9627, 0.7878, 0.0084], ["O", 0.3124, 0.876, 0.9511], ["O", 0.6432, 0.2587, 0.9437], ["O", 0.6748, 0.0129, 0.4411], ["O", 0.0237, 0.1641, 0.5966], ["O", 0.8027, 0.9448, 0.2893], ["O", 0.9051, 0.5764, 0.0484], ["O", 0.3374, 0.6587, 0.8375], ["O", 0.1084, 0.9226, 0.931], ["Si", 0.9877, 0.8547, 0.5442], ["Si", 0.7082, 0.2719, 0.0665], ["O", 0.2692, 0.7647, 0.213], ["O", 0.3928, 0.5785, 0.2378], ["O", 0.4147, 0.051, 0.4615], ["O", 0.6248, 0.3039, 0.1544], ["Si", 0.8717, 0.2102, 0.8067], ["O", 0.7092, 0.7383, 0.8677], ["Si", 0.5844, 0.7748, 0.1904], ["Si", 0.4981, 0.58, 0.3279], ["Si", 0.1202, 0.6805, 0.4417], ["Ga", 0.5918, 0.345, 0.4738], ["O", 0.3585, 0.7174, 0.6245], ["O", 0.1369, 0.3533, 0.6634], ["O", 0.7648, 0.981, 0.9534], ["O", 0.5874, 0.5799, 0.7545], ["Ga", 0.6882, 0.8483, 0.9673], ["O", 0.2079, 0.5741, 0.6837], ["O", 0.096, 0.7757, 0.5345], ["Si", 0.3551, 0.6834, 0.1563], ["Si", 0.8395, 0.0815, 0.0108], ["O", 0.2633, 0.981, 0.5801]]}, "run_times": ["r²SCAN and HSE06 on the channel's crystal in our DFT code (8 atoms): 44 s on 16 vCPUs (Intel Xeon).", "melt, quench and vibrations of the glass with PET-MAD, 6 runs (116 atoms): 928 to 2,333 s each on 4 vCPUs (AMD EPYC, Intel Xeon).", "r²SCAN relaxation of the glass in our DFT code, 6 runs (116 atoms): 116 to 770 s each on 16 vCPUs (AMD EPYC, Intel Xeon).", "levels of the glass in our DFT code, once with HSE06 and twice with dielectric-dependent PBE0, 6 runs (116 atoms): 387 to 1,150 s each on 16 vCPUs (AMD EPYC, Intel Xeon).", "melt and quench of the insulator on the channel with PET-MAD, 10 runs (249 atoms): 586 to 1,186 s each on 16 vCPUs (Intel Xeon).", "r²SCAN relaxation of the stack in our DFT code, 10 runs (249 atoms): 223 to 527 s each on 16 vCPUs (AMD EPYC, Intel Xeon)."]}